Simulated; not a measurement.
{"step": "RuCl2(CO)3* → RuCl(CO)3* + Cl*", "covered_by": "H*, 10 in the cell, or 9.8 a nm²", "face": "Ru(0001)", "about": "Part of a network of reactions for the thermal atomic layer deposition of Ru on itself. The slab was cut from the crystal at rev-vdW-DF2's lattice (a = 2.711, c = 4.276 Å), and is 6.4 Å thick, with its lowest 50% of atoms held. In rev-vdW-DF2's tests of this slab with Cl, CO and an adatom, a finer k-mesh than the energies' moved an energy of adsorption by up to 0.01 eV (0.5%), a wider cell (where the site was the same) by 0.01 eV (0.6%), and more held layers by 0.07 eV (3.3%), where the percentages are of those energies' mean size.", "method": "Plane-wave PAW DFT in our DFT code. rev-vdW-DF2 made the structures and vibrations, from starts that learned potentials proposed, and r²SCAN+rVV10, optB88-vdW and RPBE are single points on those structures. optB88-vdW is close kin to rev-vdW-DF2, so their agreement shows little. RPBE has no dispersion, so it binds large fragments too weakly, to the slab and to each other. A star marks what is adsorbed. Energies are electronic, with no zero-point energy unless they say so. PET-MAD ran with D3 dispersion. The slab is Ru64, with its lowest 32 atoms held, in a cell of 1.02 nm² by 25 Å, with a dipole correction. Its k-mesh is 2×2 shifted for structures and 3×3 shifted for energies, which are extrapolated from a Gaussian smearing of 0.2 eV. Each energy had a search for lower electronic states. rev-vdW-DF2's also tested for a magnet, and the other methods have spin only where it found one. In a bond or a structure the slab's atoms are marked (s) and the layer's (l), and z is from the slab's highest atom under the layer alone. Atoms count as bonded within 1.22 times the sum of their covalent radii plus 0.1 Å, and hollows of different stacking aren't told apart. Wavenumbers are with the slab held still, so by the reduced mass the stretch of a bond to one of its atoms is too low, by up to about half where that atom is much the lighter. The layer is held still too, so the stretch of a heavy atom's bond to one of its light atoms can be several times too low. The layer's copies are spectators, and whatever the equation names is added to them. Every structure has that same count, which stay whole on the slab but are arranged anew, and its energy is taken against the layer alone, as its own search arranged it, which needn't be the lowest way. What is added can squeeze the spectators into the rest of a small cell, which can cost more than on a wide face at this coverage. Only a metal atom that is added, bare or in a complex, may bond to spectators, and not if one of its ligands is their like. Any other bond to one counts as another species, and so as another step. Whether such a layer would form, or last at a process's temperature, isn't tested here. Each reactant and product is at its lowest found, in a cell of its own with the whole layer. But RuCl2(CO)3* was sought by landing the free molecule, so a lower form may lie behind a barrier. A path may pass through such a form, and the values still count from the given one.", "the_layer_alone_in_rev-vdW-DF2": {"copies_by_their_bonds": {"H to 3 Ru": 10}}, "search": "The learned potential PET-MAD began 18 scans and 40 guesses with the bonds half made, tried tops in 64 further arrangements of the spectators, and refined the lowest. DFT tried 3 of its lowest paths, and a lower one may exist. Moves between sites, of the spectators too, are taken to be faster than the step.", "known_errors": ["Against 15 barriers of small molecules on Ru, Rh, Ir and NiAl, derived from measurements (three are those of functionals that match molecular beams, one of them RPBE), the mean absolute error was 0.41 eV (46% of the mean size) in rev-vdW-DF2, 0.50 (55%) in r²SCAN+rVV10, 0.35 (39%) in optB88-vdW and 0.16 (18%) in RPBE. On average rev-vdW-DF2 put the 7 from the gas 0.56 eV (77%) too low, the 5 splittings on the surface 0.29 eV (31%) too low and the 3 recombinations 0.28 eV (22%) too high. In rev-vdW-DF2, 29 differences between them of over 0.2 eV (0.87 on average) were 58% off, and 86% had the right sign. So rev-vdW-DF2 missed our pass mark (0.2 eV and 25%, with differences under 50% off and 85% right in sign). RPBE met it. Trends between faces are barely tested. No measured case had a halogen, a precursor or a large ligand, or was on Mo or a silicide.", "In all 26 whole reactions that were checked against tabulated enthalpies (of metal halides, carbonyls and RuO₄), all four methods put the way from the gaseous precursor to the film too far uphill, by a mean 1.6 to 1.9 eV a molecule (47% to 57% of the mean size). Their spread doesn't show this error, and how it's shared among the steps is unknown.", "That check is of clean faces. Among spectators only two values were checked, water's binding among O on Ru and CO's barrier to burning among O on Rh (with 0.44 of a layer, against the measured 0.5), and the mean absolute error was 0.18 eV (20% of the mean size) in rev-vdW-DF2, 0.33 (37%) in r²SCAN+rVV10, 0.18 (21%) in optB88-vdW and 0.27 (30%) in RPBE. These are too few for a pass.", "A lower arrangement may exist. A fragment that is no step's reactant has seldom had such a start.", "Of 161 random states and tops on covered faces, a search twice as long from another seed found one lower by over 0.1 eV for 29 (18%), by 1.12 eV at most, and only a higher one for 25. It found one for 1 of the 2 that had none.", "In 14 random cases with no spin in the narrower cells, VASP's r²SCAN+rVV10 gave the saddles' heights over their two ends within 0.008 eV of this program's on average (1.0% of their mean size), and 0.04 eV at worst."], "outcome": "The top is a saddle that was converged on DFT's forces, with a negative curvature along its mode. DFT relaxations from its two sides gave the structures before and after it. Those could stop at 0.05 eV/Å, so either may be a shelf and no true minimum.", "top_above_the_reactants_eV": {"covered": {"rev-vdW-DF2": 0.08, "r²SCAN+rVV10": 0.07, "optB88-vdW": 0.09, "RPBE": 0.06, "range": "0.03 eV, of values near zero (0.02 eV without RPBE)"}, "clean": {"rev-vdW-DF2": 0.03, "r²SCAN+rVV10": 0.02, "optB88-vdW": 0.03, "RPBE": 0.01}}, "top_above_the_free_molecule_eV": {"covered": {"rev-vdW-DF2": -3.54, "r²SCAN+rVV10": -4.04, "optB88-vdW": -3.47, "RPBE": -1.42, "range": "2.62 eV, 84% of their mean size (0.57 eV without RPBE)", "signs": "agree"}, "clean": {"rev-vdW-DF2": -4.81, "r²SCAN+rVV10": -5.35, "optB88-vdW": -4.71, "RPBE": -2.68}}, "rise_of_the_top_from_the_clean_face_eV": {"rev-vdW-DF2": 1.26, "r²SCAN+rVV10": 1.31, "optB88-vdW": 1.24, "RPBE": 1.27, "range": "0.07 eV, 6% of their mean size (0.07 eV without RPBE)", "signs": "agree"}, "entrance": "PET-MAD pressed the molecule through the layer onto the slab and lifted it off in several ways, and DFT relaxed only the highest point of the lowest one or two, with the height of its centre held and springs that keep its bonds from stretching far, which can raise it. A point whose layer then moved by over 0.8 Å is passed over, so the easiest way in may be lower. It lay 2.5 Å from the slab, and at -0.79 eV against the free molecule in rev-vdW-DF2. So no clear barrier over the gas was seen, but the potential may hide one further in. In rev-vdW-DF2 it takes 0.6 eV/Å to hold it there, so it's on a steep slope, and the top lies elsewhere.", "rates": {"about": "By transition-state theory, at kT/h over the highest in free energy of the top and the two sides, with no tunnelling, diffusion or count of equivalent paths. Where two fragments meet, a constant is per site, and is to be multiplied by both coverages. The adsorbate's atoms vibrate harmonically on a rigid slab, with imaginary modes and those under 50 cm⁻¹ raised to that, which understates the entropy of what is loosely bound. They leave out the layer's own vibrations and the entropy of its arrangements. The products apart have no energy here, so no rise to them is counted.", "°C": [200, 300, 400], "forward": {"rev-vdW-DF2_zero_point_change_to_the_top_eV": -0.01, "rev-vdW-DF2_prefactor_over_the_top_at_300_°C_per_s": "3.4e+12", "log10_rate_constant_per_s": {"rev-vdW-DF2": [11.8, 12.0, 12.1], "r²SCAN+rVV10": [11.9, 12.0, 12.1], "optB88-vdW": [11.6, 11.8, 11.9], "RPBE": [11.9, 12.1, 12.1], "range": [0.3, 0.3, 0.2], "range_without_RPBE": [0.3, 0.2, 0.2]}}, "from_the_gas": {"about": "Of an ideal gas that is trapped at every collision, and then either leaves or takes this step, on 15 sites a nm². It assumes a free way to where the path begins, which may be a ready hole in the layer, so the real chance may be orders of magnitude lower.", "collisions_per_site_and_s_at_10_Pa": [5000.0, 4600.0, 4200.0], "log10_chance_per_collision_if_the_way_in_is_free": {"rev-vdW-DF2": [0.0, 0.0, 0.0], "r²SCAN+rVV10": [0.0, 0.0, 0.0], "optB88-vdW": [0.0, 0.0, 0.0], "RPBE": [0.0, 0.0, 0.0], "range": [0.0, 0.0, 0.0], "range_without_RPBE": [0.0, 0.0, 0.0]}}}, "in_rev-vdW-DF2": {"apart": {"RuCl2(CO)3*": "Ru to 2 Ru; C to 1 Ru; Cl to 2 Ru (×2)"}, "along_the_path": {"before": {"eV_against_the_top_on_the_structures_mesh": -0.07, "parting_Ru1–Cl8_Å": 2.6, "bonded": "Ru to 2 Ru; C to 1 Ru; Cl to 2 Ru (×2)"}, "top": {"eV_against_the_top_on_the_structures_mesh": 0.0, "parting_Ru1–Cl8_Å": 3.02, "bonded": "Ru to 3 Ru; C to 1 Ru; Cl to 2 Ru; Cl to 3 Ru"}, "after": {"eV_against_the_top_on_the_structures_mesh": -0.33, "parting_Ru1–Cl8_Å": 3.93, "bonded": "Ru to 3 Ru; C to 1 Ru; Cl to 3 Ru (×2); Ru to a spectator's H"}}, "at_the_top": {"bonds_to_the_slab_Å": {"Ru1–Ru(s)": [2.7, 2.82, 3.14], "C2–Ru(s)": [2.08], "Cl8–Ru(s)": [2.45, 2.47], "Cl9–Ru(s)": [2.5, 2.51, 2.78]}, "own_bonds_Å": {"Ru1–C2": 2.03, "C2–O3": 1.19, "Ru1–C4": 1.85, "C4–O5": 1.16, "Ru1–C6": 1.9, "C6–O7": 1.15, "Ru1–Cl9": 2.69}, "bader_charge_e": -0.82, "bader_charges_e": {"Ru1": 0.66, "C2": 0.75, "O3": -1.1, "C4": 0.94, "O5": -1.09, "C6": 0.97, "O7": -1.08, "Cl8": -0.44, "Cl9": -0.43}, "work_function_eV": {"the_layer_alone": 5.28, "with_it": 5.46}, "wavenumbers_cm-1": "79i 37 46 52 68 78 88 103 123 134 141 149 200 215 232 371 384 396 411 453 470 506 531 559 1761 1966 2024", "to_the_nearest_spectators_Å": ["Ru1–H(l) 2.60", "C4–H(l) 2.92", "Cl8–H(l) 2.97"], "structure_Å": "Ru1 0.00 0.00 2.35; C2 -1.90 -0.68 2.14; O3 -2.76 -1.07 2.85; C4 -0.49 1.61 3.13; O5 -0.82 2.58 3.67; C6 0.21 -0.71 4.10; O7 0.31 -1.14 5.16; Cl8 1.08 -2.80 2.04; Cl9 2.60 0.63 2.03; Ru(s) -1.68 -0.31 0.11; Ru(s) -0.29 2.06 0.00; Ru(s) 1.07 -0.24 -0.12; Ru(s) -0.26 -2.62 -0.03; Ru(s) 2.37 -2.61 -0.04; Ru(s) 2.42 2.04 -0.04; Ru(s) 3.73 -0.24 -0.02; H(l) -1.71 1.37 0.95; H(l) -0.27 3.63 1.04; H(l) 3.79 -3.38 0.99"}}, "doubts": ["Some of these results are doubtful; see the notes after them."], "notes_on_the_results": {"doubts": ["In rev-vdW-DF2 1 of 5 starts of RuCl2(CO)3* on the clean face didn't stay as they were. The lowest of those became RuCl(CO)3* + Cl*, 0.22 eV below the given state, which may be short-lived.", "On PET-MAD 61 of 112 starts of RuCl2(CO)3* on the clean face broke up, so it may split as it lands. Its state is only the lowest that stayed whole."]}, "run_times": ["a search for a fragment's layers with the learned potential PET-MAD (88 atoms): 776 s on 16 vCPUs (AMD EPYC).", "anneals by molecular dynamics, and relaxations with a learned potential, and not DFT (74 atoms): 102 s on one shared H100.", "relaxations with a learned potential, and not DFT (74 atoms): 1 s on one shared H100.", "rev-vdW-DF2 relaxation of a slab in our DFT code, 4 runs (74 atoms): 25 to 38 s each on 16 vCPUs (AMD EPYC).", "rev-vdW-DF2 single point on a slab in our DFT code, with a search for lower electronic states, 4 runs (74 to 83 atoms): 26 to 374 s each on 16 vCPUs (AMD EPYC).", "a search for a fragment's poses with the learned potential PET-MAD (73 atoms): 841 s on 16 vCPUs (AMD EPYC).", "a search for a step's saddles with the learned potential PET-MAD, 2 runs (73 to 83 atoms): 535 to 1,269 s each on 16 vCPUs (AMD EPYC).", "a search for a fragment's poses among spectators with the learned potential PET-MAD (83 atoms): 765 s on 16 vCPUs (AMD EPYC).", "rev-vdW-DF2 search for a saddle and its ends in our DFT code, with the learned potential PET-MAD choosing the steps (83 atoms): 697 s on 16 vCPUs (AMD EPYC).", "r²SCAN+rVV10 single point on a slab in our DFT code, with a search for lower electronic states, 2 runs (74 to 83 atoms): 211 to 389 s each on 16 vCPUs (AMD EPYC, Intel Xeon).", "optB88-vdW single point on a slab in our DFT code, with a search for lower electronic states, 2 runs (74 to 83 atoms): 56 to 112 s each on 16 vCPUs (AMD EPYC, Intel Xeon).", "RPBE single point on a slab in our DFT code, with a search for lower electronic states, 2 runs (74 to 83 atoms): 45 to 129 s each on 16 vCPUs (AMD EPYC, Intel Xeon).", "rev-vdW-DF2 force constants of an adsorbate by finite differences in our DFT code, 2 runs (83 atoms): 1,180 to 1,517 s each on 16 vCPUs (Intel Xeon)."]}